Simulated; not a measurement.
{"formula": "Ba2Sr2Fe4O11", "space_group": "Cmmm", "property": "electric field gradients and quadrupole couplings", "method": {"name": "r²SCAN+U (U = 2.5 eV on Fe)", "program": "dft", "known_error": "In our tests on 74 crystals, none a known magnet or with a U, 83 quadrupole couplings lay typically 10% from the measured ones, but small ones can be far off, and in four salts with nearly degenerate d orbitals Fe's Mössbauer splittings were mostly 1.6 to 3 times too large."}, "notes": ["The gradients are for atoms at rest. Vzz is the tensor's principal value of largest size. A coupling is the size of eQVzz/h, for the isotope's tabulated quadrupole moment Q (Stone, IAEA, INDC(NDS)-0833, 2021). A site's number counts its element's sites in the structure's order.", "The gradients are those of the magnetic state, whose order, uneven filling of the orbitals or slight distortion can give a site a gradient or an asymmetry that the structure's symmetry forbids. Where it makes a site's atoms differ, the largest is given. An NQR line leaves out the hyperfine field of that order, which would split it.", "The remaining notes are on the crystal's structure and ground state.", "r²SCAN+U can choose the wrong magnetic order, or give one to a crystal that really has none."], "caution": "Some of these results are doubtful; see the notes after them.", "structure": {"cell": {"a": 7.928, "b": 15.663, "c": 3.902}, "sites": [["Ba", "4e", 0.25, 0.25, 0], ["Sr", "4g", 0.2653, 0, 0], ["Fe", "4j", 0, 0.1295, 0.5], ["Fe", "4j", 0, 0.3776, 0.5], ["O", "2c", 0.5, 0, 0.5], ["O", "4i", 0, 0.1066, 0], ["O", "4i", 0, 0.3788, 0], ["O", "4j", 0, 0.2522, 0.5], ["O", "8q", 0.236, 0.1142, 0.5]], "relaxed_in": "r²SCAN+U (U = 2.5 eV on Fe)", "starting_structure": "a guess, made by putting other elements into another crystal's structure, and relaxing or resizing it with learned potentials"}, "values": {"sites": {"Ba": {"Vzz_1e21_V_per_m2": -4.93, "asymmetry": 0.85, "isotope": "137Ba", "quadrupole_coupling_size_MHz": 28.1, "highest_NQR_line_MHz": 15.7}, "Sr": {"Vzz_1e21_V_per_m2": -2.86, "asymmetry": 0.2, "isotope": "87Sr", "quadrupole_coupling_size_MHz": 21.1, "highest_NQR_line_MHz": 3.5}, "Fe1": {"Vzz_1e21_V_per_m2": -5.75, "asymmetry": 0.2}, "Fe2": {"Vzz_1e21_V_per_m2": 5.62, "asymmetry": 0.02}, "O1": {"Vzz_1e21_V_per_m2": 11.7, "asymmetry": 0.12, "Vzz_axis": "along b (towards a neighbouring Fe)", "isotope": "17O", "quadrupole_coupling_size_MHz": 7.22, "highest_NQR_line_MHz": 2.16}, "O2": {"Vzz_1e21_V_per_m2": 11.6, "asymmetry": 0.6, "Vzz_axis": "along c (towards a neighbouring Fe)", "isotope": "17O", "quadrupole_coupling_size_MHz": 7.21, "highest_NQR_line_MHz": 2.04}, "O3": {"Vzz_1e21_V_per_m2": 9.38, "asymmetry": 0.17, "Vzz_axis": "along c (towards a neighbouring Fe)", "isotope": "17O", "quadrupole_coupling_size_MHz": 5.81, "highest_NQR_line_MHz": 1.73}, "O4": {"Vzz_1e21_V_per_m2": 7.82, "asymmetry": 0.02, "Vzz_axis": "along b (towards a neighbouring Fe)", "isotope": "17O", "quadrupole_coupling_size_MHz": 4.84, "highest_NQR_line_MHz": 1.45}, "O5": {"Vzz_1e21_V_per_m2": 9.41, "asymmetry": 0.4, "Vzz_axis": "along a (towards a neighbouring Fe)", "isotope": "17O", "quadrupole_coupling_size_MHz": 5.83, "highest_NQR_line_MHz": 1.7}}}, "ground_state": {"method": "r²SCAN+U", "program": "dft", "energy_above_hull_meV_per_atom": 12, "magnetic_order": "antiferromagnetic"}, "notes_on_the_results": {"notes": ["By Löwdin's projections, O1's p orbital along the axis of Vzz holds 1.51 electrons, and the two across it 1.75 each on average; O2's p orbital along the axis of Vzz holds 1.52 electrons, and the two across it 1.76 each on average; O5's p orbital along the axis of Vzz holds 1.55 electrons, and the two across it 1.74 each on average. These counts move charge from anions to cations, so they compare only between sites with like neighbours, and to about 0.03 electron. In our tests such counts followed large changes of a gradient, but not always those of about 10%.", "At Ba, Sr, Fe1 and Fe2, a coarser mesh of k-points may change the gradient by up to a quarter, or by 0.04 × 10²¹ V/m² where it is small.", "Where the asymmetry is near 1, Vzz's sign and axis say little.", "The remaining notes are on the crystal's structure and ground state.", "The electrons with a U may settle in several states, and this is the lowest that a search found in this cell.", "The crystal comes out as a metal with its U, which suits insulators: a U favours moments, and an order of charges or orbitals that would open a gap can be missed."]}, "run_times": {"this_property": ["r²SCAN+U single point with electric field gradients, 2 runs (38 atoms, spin-polarised): 47 s (112 k-points) and 58 s (200 k-points) on 16 vCPUs (AMD EPYC).", "r²SCAN+U single point (38 atoms, 240 k-points, spin-polarised): 94 s on 16 vCPUs (AMD EPYC).", "Together these used 53 vCPU-minutes."]}}